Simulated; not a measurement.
{"formula": "C7H5FN2S", "space_group": "P2_1/c", "property": "band gap", "method": {"name": "HSE06, without phonons or spin–orbit coupling, but for the values that name the coupling", "program": "dft", "known_error": "In our tests on crystals of molecules or rare-gas atoms, HSE06's gap was 2 to 4.6 eV narrower than our G₀W₀'s and 3.8 narrower than one measured band gap, though 0.3 above one edge of absorption."}, "notes": ["HSE06's band edges were sought on its k-mesh, at points where the ground state's bands lie at or near their edges, and where its own levels pointed to a narrower gap. So a place that symmetry doesn't fix is usually taken from those bands, and is only rough.", "Coordinates of k are in the reciprocal axes of the conventional cell."], "structure": {"cell": {"a": 14.822, "b": 3.831, "c": 11.622, "beta": 92.26}, "sites": [["C", "4e", 0.0906, 0.17, 0.1281], ["C", "4e", 0.2163, 0.5388, 0.5578], ["C", "4e", 0.254, 0.102, 0.1611], ["C", "4e", 0.2727, 0.7052, 0.4818], ["C", "4e", 0.3454, 0.078, 0.1907], ["C", "4e", 0.3645, 0.7296, 0.5092], ["C", "4e", 0.3982, 0.59, 0.6123], ["H", "4e", 0.0138, 0.5686, 0.806], ["H", "4e", 0.0431, 0.6724, 0.4256], ["H", "4e", 0.2444, 0.6814, 0.9031], ["H", "4e", 0.3753, 0.1876, 0.2691], ["H", "4e", 0.4102, 0.6407, 0.9527], ["N", "4e", 0.0019, 0.2318, 0.1416], ["N", "4e", 0.1239, 0.0024, 0.042], ["S", "4e", 0.1693, 0.2075, 0.739], ["F", "4e", 0.4877, 0.6221, 0.638]], "relaxed_in": "r²SCAN+rVV10", "starting_structure": "a measured one from the Crystallography Open Database"}, "values": {"band_gap_eV": 4.25, "gap_type": "indirect", "valence_top_at": "zone-boundary point k = (0.5, 0, 0)", "conduction_bottom_at": "near k = (0, 0.2, 0)", "least_direct_gap_eV": 4.28, "least_direct_gap_at": "zone-boundary point k = (0.5, 0, 0)", "band_gap_with_spin_orbit_eV": 4.25}, "ground_state": {"method": "r²SCAN+rVV10", "program": "dft", "energy_above_hull_meV_per_atom": 244, "band_gap_eV": 3.47, "magnetic_order": "none"}, "notes_on_the_results": {"notes": ["Spin–orbit coupling doesn't change the gap in r²SCAN on this structure, and so is taken not to change HSE06's.", "The remaining notes are on the crystal's structure and ground state.", "Its volume ends 6% smaller than in the measured structure from which it began. The calculation leaves out thermal and zero-point expansion."]}, "run_times": {"this_property": ["HSE06 single point with band energies (64 atoms, 10 k-points, bands at 7 k-points): 34 s on 32 vCPUs (Intel Xeon).", "r²SCAN single point, 2 runs (64 atoms): 11 s (18 k-points) and 14 s (64 k-points) on 16 vCPUs.", "r²SCAN single point with band energies, 2 runs (64 atoms, 18 k-points): 14 s (bands at 14 k-points) and 60 s (bands at 48 k-points) on 16 vCPUs (Intel Xeon).", "r²SCAN+SOC single point with band energies (64 atoms, 18 k-points, with a search for the band edges over many further k-points): 56 s on 16 vCPUs (Intel Xeon).", "Together these used 59 vCPU-minutes.", "Of these, the runs added for a study of the band edges with spin–orbit coupling (methods run: r²SCAN, r²SCAN+SOC) used 41 vCPU-minutes.", "A calculation may also rest on runs that weren't added for it."]}}